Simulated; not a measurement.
{"formula": "TlHgCl3", "space_group": "Pnma", "property": "relaxed structure and ground state", "method": {"name": "MS2", "program": "VASP 6.6.1", "in_general": "The crystal is relaxed with density functional theory in VASP, a plane-wave PAW code, using MS2, a meta-GGA functional, with spin. DFT starts from a learned potential's guess (PET-MAD or PET-OMat) where that lies near the starting structure, and from the starting structure too where the guess goes far. A few collinear magnetic orders are tried wherever a moment survives, and the relaxation keeps the starting symmetry unless such an order lowers it. All this is at 0 K, for perfectly ordered crystals, without zero-point energy, spin–orbit coupling, a Hubbard U or long-range dispersion forces. VASP gives the energies, forces and stresses, and our own optimiser moves the atoms and the cell, with the stress corrected for the finite cutoff. In our tests, runs on one structure settled in states up to 0.17 eV per atom apart, and volumes were up to 8% too small.", "caveats": ["Spin–orbit coupling, which is left out, may narrow this gap. In our tests on 202 insulators with thallium, pooled over methods from PBE and r²SCAN to hybrids and G₀W₀, it took 0.15 eV off the gap in the median, and up to 1.0."]}, "values": {"volume_Å3_per_atom": 28.77, "density_g_per_cm3": 5.9, "formation_energy_eV_per_atom": -0.808, "band_gap_eV": 3.0, "least_direct_gap_eV": 3.02, "magnetic_order": "none"}, "structure": {"cell": {"a": 9.35, "b": 4.401, "c": 13.982}, "sites": [["Tl", "4c", 0.0422, 0.25, 0.1618], ["Hg", "4c", 0.3288, 0.25, 0.955], ["Cl", "4c", 0.2309, 0.25, 0.7982], ["Cl", "4c", 0.3453, 0.25, 0.5186], ["Cl", "4c", 0.4543, 0.25, 0.104]], "relaxed_in": "MS2", "starting_structure": "a calculated one from the Materials Project", "before_relaxation": {"space_group": "Pnma", "cell": {"a": 9.248, "b": 4.37, "c": 14.073}, "sites": [["Tl", "4c", 0.048, 0.25, 0.1662], ["Hg", "4c", 0.3273, 0.25, 0.9534], ["Cl", "4c", 0.2277, 0.25, 0.7953], ["Cl", "4c", 0.3445, 0.25, 0.5162], ["Cl", "4c", 0.4571, 0.25, 0.1034]]}}, "notes_on_the_results": {"notes": ["Relaxed TlHgCl₃: space group Pnma, 20 atoms in the primitive cell, 28.77 Å³ per atom, 5.90 g/cm³", "Neighbours: Tl has 8 Cl at 3.12 to 3.60 Å [1 more Cl at 3.94 Å]. Hg has 6 Cl (2 at 2.38 to 2.39 and 4 at 2.88 to 3.10 Å, the nearest two 173° apart). Cl1 has 1 Hg at 2.38 Å and 4 Tl (2 at 3.42 and 2 at 3.60 Å). Cl2 has 2 Hg at 2.88 Å and 3 Tl (1 at 3.12 and 2 at 3.16 Å). Cl3 has 3 Hg (1 at 2.39 and 2 at 3.10 Å) and 1 Tl at 3.38 Å. The shortest Tl–Hg distance is 3.94 Å.", "Formation energy: −0.808 eV per atom, from hcp Tl (space group P6_3/mmc), solid Hg (space group R-3m) and Cl₂ molecules.", "Magnetism: no moments survive from a start with parallel spins.", "Band gap (MS2): 3.00 eV, indirect, from a point near k = (0.25, 0, 0) to a point near k = (0.01, 0, 0.45). At their nearest, the two edges' k-points lie 0.26 Å⁻¹ apart. The least direct gap is 3.02 eV, at a point near k = (0.01, 0, 0.45). Spin–orbit coupling, which is left out, may narrow this gap. In our tests on 202 insulators with thallium, pooled over methods from PBE and r²SCAN to hybrids and G₀W₀, it took 0.15 eV off the gap in the median, and up to 1.0. Here k is in the reciprocal axes of the conventional cell."]}, "run_times": {"this_calculation": ["VASP, MS2 single point (20 atoms, 12 k-points, spin-polarised, light settings): 9.5 min on 4 vCPUs (AMD EPYC).", "The learned potential PET-OMat, finite-difference Hessian to precondition DFT's relaxation, 2 runs (20 atoms): 9 to 12 s each on 4 vCPUs (Intel Xeon).", "VASP, MS2 relaxation, 2 runs (20 atoms): 12 min (12 k-points, 4 steps) and 16 min (40 k-points, 3 steps) on 16 vCPUs (AMD EPYC).", "VASP, MS2 single point with band energies (20 atoms, 16 k-points, bands at 100 k-points): 17 min on 16 vCPUs (Intel Xeon).", "Together these used 13 vCPU-hours."]}}